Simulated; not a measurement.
{"material": "amorphous Al₆₃Hf₂₂Ti₁₀La₅ oxide", "family": "amorphous high-κ oxides", "design": {"base": "Al", "second": "La", "second_percent": 5, "third": "Ti", "third_percent": 10, "fourth": "Hf", "fourth_percent": 22, "nitrogen": 0}, "nominal_atomic_percent": {"Al": 23.68, "Hf": 8.27, "La": 1.88, "O": 62.41, "Ti": 3.76}, "method": "One cell of this glass, which learned potentials quenched from the melt and DFT then relaxed. One cell's values scatter about the glass's. Springs kept the hot anions from pairing. So fast a quench leaves more disorder than a real glass has, and the composition may really crystallise or unmix. VASP then calculated the cells in r²SCAN+rVV10 at one k-point, without spin. A cell counts as relaxed if no force is over 0.15 eV/Å. A learned potential proposes how the ions follow a strain or a field, and directions in which it slides are pinned. That can leave one cell's modulus a fifth too high. The moduli are Voigt's averages, an upper bound. Neighbours are counted within 1.32 times the cation's usual distance to its three nearest anions, and their means are over the cations. The mean bond length averages each kind of bond's median. The formation energy is from the elements' crystals and molecules, whose runs had their own cutoff and k-meshes, with no correction. The electrons' responses are plain r²SCAN's. The spectrum is of independent electrons on a finer mesh, with the empty bands raised by HSE06's shift. Tauc's line is fitted where α is 30,000 to 200,000 per cm, and no gap is given where it ends well below the cells' lowest transitions. The index is at 633 nm, from ε∞ in a finite field, with that spectrum's dispersion.", "check_against_measurements": {"summary": "Against measurements on dense films and bulk glasses of oxides and oxynitrides, this method's mean error, and its root-mean-square error in a change, were: density 1% low and 5% (45 cases); Young's modulus 18% low and 21% (29 cases); index 1% high and 3% (34 cases); dielectric constant κ 3% low and 37% (76 cases); Tauc gap 13% low and 23% (31 cases, and 1 with no value). Over amorphous materials of all sorts, they were 1% high and 2% for 50 bond lengths, and 1% high and 13% for 53 coordination numbers. No formation energy or thermal conductivity was compared.", "properties": {"density": {"bar": "met", "least_change_taken_as_resolved": "12%"}, "Young's modulus": {"bar": "missed, with an error in a change of 21% (23% among films), against a bar of 11% and 64% for predicting no change", "least_change_taken_as_resolved": "26%"}, "refractive index": {"bar": "missed, with an error in a change of 4.1% among films, against a bar of 3.5% and 19% for predicting no change", "least_change_taken_as_resolved": "7%"}, "dielectric constant κ": {"bar": "missed, with an error in a change of 37% (45% among films), against a bar of 15% and 90% for predicting no change", "least_change_taken_as_resolved": "57%"}, "Tauc gap": {"bar": "missed, with an error in a change of 23%, against a bar of 9% and 39% for predicting no change", "least_change_taken_as_resolved": "26%"}, "mean bond length": {"bar": "missed, with an error in a change of 2.7% among films, against a bar of 2% and 22% for predicting no change", "least_change_taken_as_resolved": "4%"}, "mean coordination number": {"bar": "missed, with an error in a change of 13% (15% among films), against a bar of 10% and 69% for predicting no change", "least_change_taken_as_resolved": "17%"}}}, "atoms_in_the_cell": {"Al": 24, "Hf": 9, "La": 2, "O": 63, "Ti": 3}, "density_g_per_cm3": 5.366, "youngs_modulus_gpa": 133.636, "mean_coordination": 5.184, "mean_bond_length_angstrom": 1.96, "formation_energy_ev_per_atom": -3.366, "static_dielectric_constant": 13.405, "refractive_index": 1.892, "tauc_gap_ev": 4.403, "bulk_modulus_gpa": 123.117, "shear_modulus_gpa": 50.655, "electronic_dielectric_constant": 3.492, "hse06_gap_between_levels_at_gamma_ev": 4.138, "failures": [], "structure_from_the_learned_potential": {"cubic_cell_side_angstrom": 10.444, "positions_angstrom": {"Al": [[2.192, 5.972, 3.867], [5.485, 0.389, 2.964], [0.877, 1.845, 4.709], [0.277, 5.407, 9.423], [3.708, 1.122, 5.047], [1.767, 7.138, 7.293], [3.832, 8.756, 4.402], [9.34, 1.522, 6.431], [3.009, 3.435, 9.271], [7.058, 8.951, 8.234], [7.958, 4.771, 9.378], [4.515, 6.93, 7.515], [3.562, 1.785, 1.591], [4.811, 0.348, 7.926], [8.387, 6.489, 7.279], [5.343, 9.625, 0.27], [1.232, 8.947, 5.133], [10.068, 9.295, 8.214], [9.131, 7.454, 0.285], [1.834, 0.964, 7.402], [2.512, 9.842, 9.963], [3.972, 4.442, 2.243], [8.132, 10.09, 0.729], [5.348, 5.74, 4.715]], "Hf": [[2.454, 6.543, 0.274], [5.687, 6.348, 10.123], [6.196, 3.51, 7.163], [9.254, 2.114, 9.311], [6.236, 7.894, 2.822], [3.288, 3.891, 6.418], [6.944, 3.607, 3.359], [6.053, 2.466, 10.365], [10.322, 4.517, 6.181]], "La": [[9.178, 6.36, 3.454], [0.484, 3.932, 1.756]], "O": [[4.803, 2.525, 5.917], [9.89, 2.784, 5.102], [0.606, 0.722, 6.086], [3.776, 5.035, 3.992], [3.947, 2.587, 10.441], [0.626, 8.427, 6.765], [2.311, 7.607, 4.465], [5.103, 7.497, 4.578], [1.753, 5.348, 6.665], [9.95, 2.899, 7.538], [6.274, 10.105, 7.158], [5.961, 7.577, 8.265], [2.406, 0.525, 0.919], [7.867, 1.416, 0.304], [4.306, 3.978, 8.177], [7.54, 3.07, 8.824], [2.395, 2.495, 5.192], [8.54, 0.195, 5.17], [1.294, 6.86, 8.939], [3.935, 6.426, 9.141], [0.698, 5.098, 4.3], [0.173, 1.83, 0.363], [3.269, 7.928, 6.922], [9.517, 4.104, 10.038], [10.311, 8.784, 4.015], [6.721, 1.611, 3.783], [6.505, 4.356, 5.158], [9.486, 10.23, 1.922], [6.439, 5.844, 3.153], [4.244, 5.7, 1.042], [4.601, 9.166, 2.801], [7.531, 2.131, 6.408], [8.693, 4.163, 2.684], [5.556, 1.793, 8.538], [8.553, 8.228, 7.632], [7.157, 5.267, 7.76], [5.606, 7.961, 0.822], [2.189, 2.646, 7.902], [7.907, 6.514, 9.875], [4.668, 5.547, 6.383], [9.735, 5.554, 7.971], [5.447, 3.385, 2.061], [5.181, 10.365, 4.873], [8.335, 7.803, 1.809], [1.328, 10.262, 8.702], [1.776, 4.518, 9.962], [9.509, 9.046, 10.002], [3.999, 1.363, 3.26], [8.914, 5.875, 5.691], [4.193, 9.906, 9.37], [9.221, 0.462, 7.995], [2.564, 10.052, 4.69], [6.457, 4.497, 10.395], [2.405, 8.44, 0.48], [6.924, 9.634, 9.88], [3.442, 0.523, 6.878], [0.012, 6.319, 0.55], [1.963, 5.887, 2.153], [0.753, 1.608, 3.007], [7.707, 8.202, 4.261], [2.671, 3.281, 2.048], [5.226, 0.763, 1.121], [7.042, 9.882, 2.337]], "Ti": [[6.778, 0.722, 5.516], [0.64, 0.615, 1.567], [8.719, 9.547, 3.634]]}}, "structure_relaxed_by_dft": {"cubic_cell_side_angstrom": 10.446, "positions_angstrom": {"Al": [[2.194, 5.973, 3.864], [5.49, 0.392, 2.969], [0.877, 1.847, 4.707], [0.274, 5.397, 9.429], [3.711, 1.126, 5.049], [1.759, 7.136, 7.298], [3.835, 8.756, 4.4], [9.34, 1.524, 6.437], [3.019, 3.435, 9.275], [7.061, 8.961, 8.232], [7.966, 4.766, 9.375], [4.511, 6.938, 7.51], [3.567, 1.779, 1.594], [4.805, 0.347, 7.932], [8.382, 6.489, 7.29], [5.345, 9.621, 0.275], [1.237, 8.96, 5.14], [10.07, 9.292, 8.219], [9.135, 7.45, 0.282], [1.833, 0.962, 7.407], [2.512, 9.835, 9.966], [3.966, 4.446, 2.232], [8.135, 10.082, 0.728], [5.344, 5.738, 4.719]], "Hf": [[2.455, 6.54, 0.262], [5.693, 6.341, 10.107], [6.19, 3.504, 7.179], [9.252, 2.113, 9.316], [6.24, 7.891, 2.818], [3.287, 3.891, 6.418], [6.947, 3.631, 3.357], [6.057, 2.468, 10.376], [10.316, 4.515, 6.182]], "La": [[9.189, 6.4, 3.468], [0.481, 3.93, 1.765]], "O": [[4.804, 2.515, 5.924], [9.892, 2.782, 5.102], [0.61, 0.725, 6.088], [3.778, 5.042, 3.983], [3.954, 2.579, 10.443], [0.62, 8.428, 6.765], [2.309, 7.611, 4.455], [5.111, 7.5, 4.585], [1.749, 5.35, 6.667], [9.94, 2.903, 7.541], [6.273, 10.116, 7.161], [5.964, 7.584, 8.25], [2.413, 0.52, 0.92], [7.874, 1.409, 0.31], [4.314, 3.988, 8.186], [7.536, 3.066, 8.829], [2.392, 2.501, 5.187], [8.547, 0.219, 5.174], [1.279, 6.858, 8.94], [3.927, 6.445, 9.133], [0.696, 5.102, 4.293], [0.181, 1.818, 0.364], [3.259, 7.93, 6.916], [9.52, 4.094, 10.046], [10.32, 8.812, 4.014], [6.72, 1.622, 3.781], [6.491, 4.35, 5.162], [9.488, 10.229, 1.924], [6.438, 5.843, 3.16], [4.255, 5.691, 1.023], [4.612, 9.168, 2.801], [7.539, 2.13, 6.416], [8.705, 4.185, 2.707], [5.552, 1.79, 8.543], [8.558, 8.23, 7.64], [7.148, 5.265, 7.762], [5.61, 7.953, 0.814], [2.201, 2.643, 7.902], [7.916, 6.515, 9.858], [4.652, 5.545, 6.382], [9.728, 5.539, 7.978], [5.45, 3.391, 2.051], [5.188, 10.365, 4.871], [8.314, 7.805, 1.791], [1.327, 10.259, 8.704], [1.781, 4.519, 9.954], [9.514, 9.048, 10.009], [4.006, 1.365, 3.263], [8.907, 5.874, 5.697], [4.193, 9.904, 9.379], [9.225, 0.463, 7.995], [2.574, 10.054, 4.688], [6.47, 4.497, 10.398], [2.375, 8.441, 0.489], [6.923, 9.633, 9.881], [3.441, 0.523, 6.877], [0.01, 6.309, 0.559], [1.989, 5.865, 2.147], [0.752, 1.596, 3.005], [7.71, 8.225, 4.262], [2.677, 3.273, 2.045], [5.236, 0.761, 1.124], [7.05, 9.886, 2.344]], "Ti": [[6.77, 0.739, 5.516], [0.645, 0.6, 1.566], [8.723, 9.578, 3.645]]}}, "run_times": ["melt and quench on the learned potential PET-MAD-S 1.6 (with VASP's single points, to correct its pressure), 6 runs (99 to 101 atoms): 6,886 to 7,109 s each on 4 vCPUs (AMD EPYC).", "r²SCAN+rVV10 relaxation in VASP, 6 runs (99 to 101 atoms): 360 to 901 s each on 16 vCPUs (AMD EPYC, Intel Xeon).", "r²SCAN response to a field in VASP, 4 runs (101 atoms): 1,446 to 1,867 s each on 16 vCPUs (AMD EPYC).", "r²SCAN+rVV10 force constants in VASP, 4 runs (101 atoms): 519 to 1,126 s each on 16 vCPUs (AMD EPYC, Intel Xeon).", "r²SCAN+rVV10 elastic constants in VASP, 6 runs (99 to 101 atoms): 1,032 to 1,723 s each on 16 vCPUs (AMD EPYC, Intel Xeon).", "HSE06 levels in VASP, 4 runs (101 atoms): 172 to 239 s each on 16 vCPUs (AMD EPYC, Intel Xeon).", "r²SCAN optical spectrum in VASP, 4 runs (101 atoms): 539 to 1,258 s each on 16 vCPUs (AMD EPYC, Intel Xeon)."]}